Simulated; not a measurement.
{"property": "capture of carriers at a defect's level", "host": "monoclinic HfO₂", "formula": "HfO2", "space_group": "P2_1/c", "defect": "an interstitial O next to an interstitial O", "symbol": "O_i–O_i", "level": "(-1/-2)", "series": ["Capture at the levels of O_i–O_i in monoclinic HfO₂", "Capture at the (-1/-2) level of O_i in monoclinic HfO₂, alone and with a neighbouring defect"], "method": "Every value is calculated by DFT, and not measured, in our plane-wave PAW DFT code. Each is under its method's name: the screened hybrid HSE06; DD-r²SCAN, which is r²SCAN with a share of 1/ε∞ = 0.22 of unscreened exact exchange; the middle-range hybrid HISS; or plain r²SCAN, whose gap is too narrow. The cell has 144 sites, on r²SCAN's lattice, with one mean-value k-point and smooth cutoffs centred on 510 eV (HSE06 and HISS) and 540 eV (DD-r²SCAN and r²SCAN). Each charge's start came from a search of many sites, shapes and spins in r²SCAN and HSE06, on an earlier build. HSE06 relaxed those starts. To find two states that a downhill path joins, one charge's structure is then given the other charge and relaxed. Each method relaxed both states at those spins, and followed each along the line through the minima, with closed shells kept unpolarised. Lower electronic states were searched for at both minima's structures, and not at the other points. The points take a looser SCF tolerance than the default, which moved a test's energy by under 0.2 meV. Where the carrier leaves its orbital on the defect, the difference of the two curves is extended as a straight line. Levels have Kumagai and Oba's correction (Phys. Rev. B 89, 195205), and count from that method's own band edges. The ions beyond the cell are added, as a second vibration that a point charge displaces, to the relaxation energies, Huang–Rhys factors, light, barriers and cross-sections. Cross-sections follow Alkauskas, Yan and Van de Walle (Phys. Rev. B 90, 075202), on each method's anharmonic curves. All take HSE06's electron–phonon coupling with the bands within 26 meV of the edge, uncorrected for the cell's charge, and a point charge's Sommerfeld factor at HSE06's harmonic mean mass. That analysis is by our own code. There is no spin–orbit coupling, dispersion term, vibrational entropy or narrowing of the gap by vibrations.", "lab_check": {"result": "This kind missed most of the marks that were set before it was compared with measurements. Only its levels passed. The figures are HSE06's, mostly for Si, Ge and GaN, and no gate oxide or silicon nitride was checked.", "levels": "Passed in HSE06 and DD-r²SCAN, and missed in the other two. 55 of 57 were found, and missed by 0.13 eV on average (10% of the gap), and by up to 0.67. DD-r²SCAN's missed by 0.13, HISS's by 0.18 and r²SCAN's by 0.28. Differences within a host missed by 0.14 eV, which is 90% of their mean size, though those over 0.2 eV had the right sign in 93% of pairs. The only three in oxides (Ga₂O₃ and ZnO) were all about 0.4 eV too shallow (34 to 71% of their depth). HSE06's gaps of GaN and AlN are 8% too narrow, and the other hybrids' 5 to 16% too wide. Oxides' gaps may be further off.", "relaxation_energies": "Missed. 20 were too large by 0.17 eV on average (53% of the measured mean), as an offset and not a factor, and the other hybrids' were larger still. In GaN about 0.07 eV of that comes from how the measured ones are defined. Changes within a host were good to 28%, and those over 0.1 eV had the right sign in 96% of pairs. Ten phonon energies were 37% too low, largely as they leave out the ions beyond the cell.", "light": "Missed. All 16 energies were too low, by 0.45 eV on average (17%; DD-r²SCAN's missed by 12% and HISS's by 11%) and by up to 1.3 in ZnO, though changes over 0.2 eV within a host all had the right sign. Ten widths in GaN were within 11% on average, but their order was unreliable.", "cross_sections": "Missed badly. 30 of 44 got a value. The 16 that release under three times their relaxation energy were off by a median factor of 10, and by up to 10⁵. The other 14 were off by a median factor of about 6,000, and by up to 10¹⁰ or more, nearly all too low, as were all 7 at attractive centres.", "barriers": "Missed. The cross-sections' own had a value for only 11, which missed by 0.02 eV on average, or as much as their size. Of the 16 classical barriers on the curves, 8 were under 0.1 eV, and the rest were 0.12 to 2.3 eV. So a high barrier or a small cross-section here doesn't show that the real capture is slow."}, "known_error": "A random sample, of 69 levels of 25 defects, was repeated in HSE06 in a cell about twice as large, at one k-point. In gaps over 2 eV the levels moved by 0.3% of the gap on average, the relaxation energies by 1.5% of their mean and the barriers by 5% of theirs. In narrower gaps those were 1.3%, 7% and 27%, the last mostly in a few cases. Cross-sections typically moved under twofold, but at worst by over 10⁵ (in Ge). By the later, fuller set of those repeats, about one in nine distances between the minima, and one in seven Huang–Rhys factors, moved by 10% or more. Searching 26 crossings in all coordinates changed their barriers by about 20% of their mean, and lowered 5 by over 0.1 eV. In a small cell, VASP's HSE06 repeated 172 sums of the two relaxation energies to 0.3% of their mean in the wider gaps, and to 0.5% in the narrower. In one more it ended in another electronic state, and was 55% higher. A barrier that rests on an extended curve is rough. Searching 61 defects again, with three times the random moves, found a lower state at 7 of their 183 stable charges (4%).", "definitions": "Q is the mass-weighted distance along the straight line from the higher charge's minimum (x = 0) to the lower's (x = 1). A charge's relaxation energy is its energy at the other's structure above its own minimum. Its phonon energy is from the cell's curvature along Q about that minimum, and its Huang–Rhys factor counts the phonons in its relaxation. A barrier on the curves is the least classical energy at which the two states meet, with the carrier at its band's edge. Tunnelling or a crossing off the line can make a real activation energy far lower, and a repulsive centre's field adds to it. Marcus's is (released − λ)²/4λ, for the mean relaxation energy λ, where the two are within twofold. A capture is inverted if it releases more than the final charge's relaxation energy. Light's energies are vertical ones, between the level and that band's edge. They're given where they lie in the gap and both charges keep the carrier on the defect, and don't show that it glows. A width is at half height, for a Gaussian. It takes one vibration along the line for all those in the cell, and so is narrower than they would give wherever soft and stiff ones both take part. A cross-section is for direct capture by many phonons alone, into one final structure, and is the coefficient over √(3kT/m), with the density-of-states mass. It leaves out capture through excited or hydrogen-like states, other vibrations, Auger capture and light, so a real one can be far larger. The carrier is taken to be in its band, though many oxides trap holes by themselves. A host's atom between the sites, with an empty site beside it, has sometimes just swung aside by about 1 Å, with its bonds whole. A small v is a vacancy.", "notes_with_values_in_HSE06_unless_they_name_another_method": ["In this host HSE06 traps a hole with no defect, about 0.11 eV from its band's edge. So a defect binds one only by as much as its level is deeper than that.", "Some of these results are doubtful; see the notes after them."], "band_gap_eV": {"HSE06": 5.72, "DD-r²SCAN": 6.58, "HISS": 6.58, "r²SCAN": 4.59}, "level_above_valence_band_eV": {"HSE06": 1.87, "DD-r²SCAN": 2.28, "HISS": 2.39, "r²SCAN": 1.13}, "distance_between_the_minima_u½Å": {"HSE06": 5.08, "DD-r²SCAN": 5.13, "HISS": 5.14, "r²SCAN": 4.99}, "longest_move_of_an_atom_Å": {"HSE06": 0.56, "DD-r²SCAN": 0.56, "HISS": 0.56, "r²SCAN": 0.57}, "part_of_each_relaxation_energy_from_ions_beyond_the_cell_eV": 0.28, "states": [{"charge": -1, "net_spin_μB": 1, "structure_in_HSE06": "One O lies between the sites, with 1 O at 1.28 Å and 3 Hf at 2.11 to 2.71 Å. One O lies between the sites, with 1 O at 1.28 Å and 3 Hf at 2.11 to 2.71 Å. Those two atoms are 1.28 Å apart.", "relaxation_is_a_rough_one_from_an_extended_curve_in": "r²SCAN", "relaxation_energy_eV": {"HSE06": 1.43, "DD-r²SCAN": 1.51, "HISS": 1.68, "r²SCAN": 1.1}, "phonon_energy_meV": {"HSE06": 21, "DD-r²SCAN": 21, "HISS": 22, "r²SCAN": 18}, "Huang_Rhys_factor": {"HSE06": 59.0, "DD-r²SCAN": 62.0, "HISS": 67.0, "r²SCAN": 48.0}}, {"charge": -2, "net_spin_μB": 0, "structure_in_HSE06": "One O lies between the sites, with 1 O at 1.41 Å and 3 Hf at 2.06 to 2.71 Å. One O lies between the sites, with 1 O at 1.41 Å and 4 Hf at 2.07 to 2.73 Å. Those two atoms are 1.41 Å apart.", "relaxation_energy_eV": {"HSE06": 1.63, "DD-r²SCAN": 1.71, "HISS": 1.8, "r²SCAN": 1.46}, "phonon_energy_meV": {"HSE06": 30, "DD-r²SCAN": 30, "HISS": 31, "r²SCAN": 29}, "Huang_Rhys_factor": {"HSE06": 49.0, "DD-r²SCAN": 51.0, "HISS": 52.0, "r²SCAN": 44.0}}], "electron_capture": {"reaction": "O_i–O_i(-1) + e⁻ → O_i–O_i(-2)", "centre": "repulsive", "energy_released_eV": {"HSE06": 3.85, "DD-r²SCAN": 4.3, "HISS": 4.18, "r²SCAN": 3.45}, "barrier_on_the_curves_eV": {"DD-r²SCAN": "over 2.5", "HISS": "over 2.5"}, "Marcus's_barrier_eV": {"HSE06": 0.88, "DD-r²SCAN": 1.12, "HISS": 0.86, "r²SCAN": 0.92}, "emitted_light_eV": {"HSE06": 2.22, "DD-r²SCAN": 2.59, "HISS": 2.39, "r²SCAN": 1.99}, "its_width_at_0_K_eV": {"HSE06": 0.46, "DD-r²SCAN": 0.47, "HISS": 0.48, "r²SCAN": 0.44}, "absorbed_light_that_frees_the_carrier_eV": {"HSE06": 5.28, "DD-r²SCAN": 5.81, "HISS": 5.86}, "direct_multiphonon_cross_section_at_300_K_cm²": {"HSE06": "under 1e-24", "DD-r²SCAN": "under 1e-24", "HISS": "under 1e-24", "r²SCAN": "under 1e-24"}, "in_HSE06": {"coupling_eV_per_u½Å": 0.03, "coupling_taken_at": "O_i–O_i(-2)", "Sommerfeld_factor_at_300_K": 0.009}}, "hole_capture": {"reaction": "O_i–O_i(-2) + h⁺ → O_i–O_i(-1)", "centre": "attractive", "energy_released_eV": {"HSE06": 1.87, "DD-r²SCAN": 2.28, "HISS": 2.39, "r²SCAN": 1.13}, "barrier_rests_on_an_extended_curve_in": "HSE06, DD-r²SCAN, HISS and r²SCAN", "barrier_on_the_curves_eV": {"HSE06": 0.07, "r²SCAN": 0.0}, "Marcus's_barrier_eV": {"HSE06": 0.02, "DD-r²SCAN": 0.07, "HISS": 0.06, "r²SCAN": 0.0}, "emitted_light_eV": {"HSE06": 0.44, "DD-r²SCAN": 0.77, "HISS": 0.71}, "its_width_at_0_K_eV": {"DD-r²SCAN": 0.47, "HISS": 0.51}, "absorbed_light_that_frees_the_carrier_eV": {"HSE06": 3.5, "DD-r²SCAN": 3.99, "HISS": 4.19, "r²SCAN": 2.6}, "doubts_on_the_cross_section": "With the coupling at O_i–O_i(-2) instead, HSE06 gives 2.4e-15 cm². A value over 1.4e-14 cm² passes what s-wave scattering allows at 300 K, so it only shows that the capture is very fast.", "direct_multiphonon_cross_section_at_300_K_cm²": {"HSE06": 1.1e-13, "DD-r²SCAN": 6.3e-15, "HISS": 1.9e-14, "r²SCAN": 6.2e-13}, "its_range_among_the_hybrids_in_decades": 1.2, "in_HSE06": {"coupling_eV_per_u½Å": 0.014, "coupling_taken_at": "O_i–O_i(-1)", "Sommerfeld_factor_at_300_K": 30.0, "coefficient_at_300_K_cm³_per_s": 7.4e-07, "cross_section_cm²": {"150 K": 1.7e-13, "450 K": 9.6e-14}, "its_activation_energy_near_300_K_eV": -0.01}}, "agreement_between_methods": {"the_level_lies": {"in the gap's lower half": "HSE06, DD-r²SCAN, HISS and r²SCAN"}, "the_lower_barrier_on_the_curves_is": {"the hole's": "HSE06, DD-r²SCAN, HISS and r²SCAN"}, "the_electron's_capture_is": {"inverted": "HSE06, DD-r²SCAN, HISS and r²SCAN"}, "the_hole's_capture_is": {"inverted": "HSE06, DD-r²SCAN, HISS and r²SCAN"}, "range_of_λ_among_the_hybrids_as_percent_of_its_mean": 13}, "atoms_in_HSE06": {"orbital_that_takes_the_carrier": "By Löwdin's projections at x = 0.4 and one k-point, which can make like atoms differ, it has 40% on O2 (mostly p) and 33% on O1 (mostly p), and 1% on the half of the atoms that is furthest from the defect.", "bonds_and_near_distances_that_change_most_Å_from_-1_to_-2": ["Hf6–O2 2.919 → 2.367", "Hf4–O1 2.710 → 2.173", "Hf3–O2 2.708 → 3.242", "Hf4–O2 3.178 → 2.653", "Hf5–O1 2.917 → 3.223", "O1–O2 1.284 → 1.407"], "columns": "atom | place at x = 0, in Å from the defect's middle | move to x = 1, in Å | moments at x = 0 and 1, in μB | Bader charges likewise", "nearest_atoms": ["O1 | -0.61 -0.10 -0.18 | -0.14 0.40 -0.09 | 0.40 0.00 | -0.42 -0.73", "O2 | 0.61 0.10 0.18 | -0.04 0.55 -0.10 | 0.40 0.00 | -0.42 -0.70", "Hf1 | 1.69 -0.19 -1.60 | -0.08 0.09 0.06 | 0.01 0.00 | 2.76 2.77", "Hf2 | -1.69 0.19 1.60 | 0.02 0.02 -0.03 | 0.01 0.00 | 2.76 2.75", "O5 | -0.10 -1.14 2.04 | 0.07 0.12 -0.11 | 0.02 0.00 | -1.34 -1.35", "O6 | 0.10 1.14 -2.04 | 0.06 0.13 -0.18 | 0.02 0.00 | -1.34 -1.34", "O7 | 0.69 -2.00 -1.01 | -0.10 0.17 0.13 | 0.01 0.00 | -1.35 -1.36", "O8 | -0.69 2.01 1.01 | -0.19 0.15 0.22 | 0.01 0.00 | -1.35 -1.35", "O9 | 2.84 -1.25 0.11 | -0.01 -0.01 0.04 | 0.01 0.00 | -1.40 -1.41", "O10 | -2.84 1.25 -0.11 | -0.13 0.03 0.01 | 0.01 0.00 | -1.40 -1.40", "Hf3 | 1.23 -2.38 1.06 | 0.00 0.02 0.01 | 0.01 0.00 | 2.77 2.76", "Hf4 | -1.23 2.38 -1.06 | 0.01 -0.10 0.05 | 0.01 0.00 | 2.77 2.76", "Hf5 | -1.19 -2.81 -1.11 | -0.02 0.02 0.03 | 0.00 0.00 | 2.76 2.77", "Hf6 | 1.19 2.81 1.11 | -0.09 -0.09 0.00 | 0.00 0.00 | 2.76 2.75"]}, "curves_in_HSE06": {"columns": "x | Q in u½Å | the cell's energy in eV above its own minimum, of O_i–O_i(-1) | of O_i–O_i(-2). Brackets mark a point that the curve leaves out, as one charge's electrons are changing their state there or before it, and a dash one that wasn't obtained.", "points": ["-1.19 | -6.04 | 2.636 | 4.959", "-0.91 | -4.65 | 1.433 | 3.678", "-0.64 | -3.23 | 0.634 | 2.754", "-0.34 | -1.73 | 0.166 | 2.030", "0.00 | 0.00 | 0.000 | 1.349", "0.20 | 1.02 | 0.049 | 0.979", "0.40 | 2.03 | 0.190 | 0.631", "0.60 | 3.05 | 0.418 | 0.323", "0.80 | 4.07 | 0.736 | 0.093", "1.00 | 5.08 | 1.148 | 0.000", "1.25 | 6.38 | (1.642) | 0.211", "1.42 | 7.20 | – | 0.640", "1.59 | 8.06 | – | 1.447", "1.74 | 8.87 | – | 2.655"]}, "host_crystal": {"primitive_cell_Å": ["5.1136 0.0000 -0.0068", "0.0000 5.1816 0.0000", "-0.8647 0.0000 5.2237"], "supercell_matrix": [[-1, 2, -1], [1, 2, 1], [2, -1, -1]], "nearest_image_Å": 12.4, "means_over_directions_in_r²SCAN": {"optical_permittivity": 4.55, "static_permittivity": 17.6, "mean_longitudinal_optical_phonon_meV": 83}, "masses_of_one_band_and_valley_in_HSE06": {"electron": {"density_of_states": 1.6, "harmonic_mean": 1.3}, "hole": {"density_of_states": 3.1, "harmonic_mean": 2.7}}}, "notes_on_the_results": {"notes_with_values_in_HSE06_unless_they_name_another_method": ["O_i–O_i(-1) is never the lowest charge (a negative U), by at least 0.45 eV: 0 and -2 are equal at 2.33 eV from the valence band's edge.", "In DD-r²SCAN and HISS the bound on the electron's barrier holds only on this straight line. Two parabolas with the mean relaxation energy would cross at under half that height, so a bent path may be far lower."]}, "run_times": ["HSE06 relaxation and search for lower electronic states in our DFT code, 3 runs (146 atoms): 31 to 51 s each on one H100.", "HSE06 in our DFT code: both charges' relaxations, the points of both curves, and the searches for lower electronic states (146 atoms): 245 s on one H100.", "HSE06 relaxation of the perfect supercell, and band edges in the primitive cell, in our DFT code (144 atoms): 19 s on one H200.", "HSE06 electron–phonon couplings with the band edges in our DFT code (146 atoms): 170 s on one H100.", "DD-r²SCAN in our DFT code: both charges' relaxations, the points of both curves, and the searches for lower electronic states (146 atoms): 302 s on one H100.", "DD-r²SCAN relaxation of the perfect supercell, and band edges in the primitive cell, in our DFT code (144 atoms): 17 s on one H200.", "HISS in our DFT code: both charges' relaxations, the points of both curves, and the searches for lower electronic states (146 atoms): 342 s on one H100.", "HISS relaxation of the perfect supercell, and band edges in the primitive cell, in our DFT code (144 atoms): 49 s on one H200.", "r²SCAN in our DFT code: both charges' relaxations, the points of both curves, and the searches for lower electronic states (146 atoms): 1,255 s on 32 vCPUs (AMD EPYC 9755).", "r²SCAN relaxation of the perfect supercell, and band edges in the primitive cell, in our DFT code (144 atoms): 20 s on 32 vCPUs (AMD EPYC)."]}